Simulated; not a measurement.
{"material": "amorphous SiO₂/largely crystalline HfO₂ with an oxide layer of 75% Dy and 25% Ta", "family": "dipole layers between amorphous silica and largely crystalline hafnia", "design": {"dopant": "Dy", "codopant": "Ta", "share": 25}, "added_cations_1e14_per_cm2": {"Dy": 5.44, "Ta": 1.81}, "method": "Learned potentials made this structure. NEP89 quenched the two films, and PET-MAD relaxed them, and then, with every mass set to 25 u, melted the middle of the stack at 5000 K, held it at 3200 K for 4.5 ps, cooled it to 1400 K in 9 ps and then to 100 K, and relaxed it. r²SCAN in our DFT code at 500 eV (PAW, Γ point, dipole correction) then relaxed it for up to 12 steps, towards 0.12 eV/Å. Atoms tagged 0 stayed where the potentials put them, and those tagged 2 moved as one body. The undoped stacks' and crystalline oxides' values were calculated beforehand in our DFT code, with the same PAW files. A threshold shift is the vacuum step of a blank, which is the same stack with a layer of HfO₂, less this stack's. The learned potential is poor for open 4f shells, so it melted Y in place of Dy, and only the DFT relaxation tells the two apart. There Dy is trivalent, with its 4f electrons held in the core, so their levels are left out of the gap.", "check_against_measurements": "This method missed its check: for six elements, differences between mean shifts were 0.32 V off, where 0.25 was allowed and predicting no change gives 0.44. That supports a large change's direction, and not its size. The other quantities are unchecked. Measured with Dy alone, in other stacks: about −0.25 V from a 1 nm cap, of which an unknown share reached the interface (Van Elshocht et al., Journal of Vacuum Science and Technology B 27, 209, 2009).", "limits": "There is no silicon channel, gate metal or fixed charge, and the layer was put at the interface by hand. The potentials have no explicit long-range electrostatics. PET-MAD's energies favour large dipoles more than r²SCAN's do, so it probably exaggerates differences between layers. The slab's free faces can set its gap. The melt's height is fixed by an assumed volume for each oxide, which the added thickness mostly repeats.", "note": "This is one small glass. Its step scatters from glass to glass by 0.6 to 1.2 V, depending on the layer, so only the mean of many is a prediction. A state's shares are as our DFT code divides it among the atoms, and another division would give other shares.", "caution": "Some of these results are doubtful; see the notes after them.", "zero_of_the_shifts": "The blank only adds HfO₂ to HfO₂, which should shift nothing, yet its vacuum step lies 0.26 ± 0.05 V from that of the stack with no layer, for an unknown cause. So the zero of these shifts is unsure by about that much, and those from the blank were mostly more negative than the measured ones.", "threshold_shift_of_all_cells_V": {"mean": -0.302, "standard_error": 0.072, "cells": 127, "mean_from_the_stack_with_no_layer": -0.039}, "r2SCAN": {"vacuum_step_hafnia_less_silica_eV": -0.743, "slab_gap_eV": 3.536, "highest_filled_state_shares": {"Si": 0.0, "O": 0.94, "Hf": 0.06, "Dy": 0.0, "Ta": 0.0}, "lowest_empty_state_shares": {"Si": 0.0, "O": 0.4, "Hf": 0.6, "Dy": 0.0, "Ta": 0.0}, "threshold_shift_V": -0.417, "largest_force_left_eV_per_angstrom": 1.194, "dopants": {"Dy": {"effective_coordination_number": 5.68, "oxygen_bond_angstrom": 2.272, "share_of_its_oxygens_on_Si": 0.46, "share_of_its_oxygens_on_Hf": 0.42}, "Ta": {"effective_coordination_number": 4.49, "oxygen_bond_angstrom": 1.897, "share_of_its_oxygens_on_Si": 0.4, "share_of_its_oxygens_on_Hf": 0.2}}, "Si_O_Si_bridges": 42, "oxygens_on_one_Si": 12, "O_O_bonds": 0}, "structure_from_the_learned_potentials": {"cell_angstrom": [10.5, 10.5, 30.0], "elements": "Si Si O O Si O Si O Si Si O O O O O O Si O O Si O O Si O O O O O Si O O O O Si O O Si Si O O Si O Si Si O O Si Si O O O O O O Si O O O O O O O Si O O Si O Si Si O O Si O O O O O O Hf O Hf O O O Hf O O O O O O O Hf O O Hf O O O Hf O Hf Hf Hf Hf O Hf O Hf Hf O Hf O O O O O Hf O O Hf Hf O O Hf Hf O O O O O O O O O Hf Hf O O O Hf O Hf Hf Dy Ta O Dy O O O O O Ta O O O Dy Dy Dy O O O O O Dy", "tags": "0101000011100001110111100100111111100110000111000101011000111001111011102221111221112111112212221111212212212112212121122121211112111222112111121111111111111111111111", "positions_angstrom": [[4.026, 0.804, 6.421], [7.47, 3.017, 12.408], [7.85, 9.579, 5.575], [8.062, 6.235, 9.96], [6.425, 9.243, 6.332], [7.815, 1.216, 8.788], [9.622, 6.257, 6.25], [5.628, 2.714, 9.068], [5.199, 7.606, 11.485], [2.658, 2.757, 10.962], [1.63, 5.794, 12.366], [0.784, 2.546, 5.73], [5.471, 4.987, 5.781], [0.204, 5.222, 5.549], [9.85, 6.064, 7.868], [5.869, 7.679, 9.973], [7.111, 2.38, 9.56], [1.877, 10.02, 9.905], [6.724, 6.075, 7.842], [6.542, 6.36, 9.399], [10.175, 4.627, 10.057], [3.388, 4.082, 10.326], [8.557, 4.736, 10.13], [9.876, 7.841, 5.903], [8.093, 5.905, 5.74], [5.006, 9.058, 12.079], [2.8, 4.302, 5.669], [1.184, 4.244, 7.742], [7.827, 7.018, 13.108], [7.23, 2.032, 11.149], [1.562, 6.174, 9.615], [2.3, 1.966, 9.589], [8.642, 3.596, 16.078], [4.68, 4.04, 9.363], [5.722, 5.094, 10.002], [3.598, 0.368, 7.954], [8.024, 10.09, 8.698], [2.173, 6.691, 11.086], [6.337, 6.797, 12.434], [4.524, 2.376, 6.265], [1.084, 0.961, 6.033], [5.212, 10.276, 5.948], [9.383, 9.387, 6.144], [8.809, 9.436, 11.697], [8.217, 4.28, 11.644], [2.814, 6.068, 16.164], [1.238, 4.073, 6.13], [2.177, 0.593, 8.743], [4.113, 4.438, 7.922], [4.178, 1.501, 14.2], [6.049, 7.687, 5.934], [3.789, 6.808, 11.168], [2.629, 0.649, 5.552], [8.127, 9.592, 10.224], [8.857, 2.326, 15.066], [6.734, 9.429, 7.934], [9.28, 9.691, 7.75], [1.032, 0.646, 7.621], [7.982, 3.673, 9.103], [1.4, 2.928, 11.926], [1.496, 8.102, 11.45], [10.432, 10.447, 5.451], [4.257, 4.004, 6.364], [8.704, 2.777, 13.449], [8.776, 7.858, 12.075], [1.365, 9.708, 11.442], [10.283, 10.064, 11.553], [0.467, 5.274, 8.762], [4.466, 2.801, 13.243], [8.078, 10.149, 12.982], [2.105, 10.384, 12.715], [6.55, 6.152, 6.247], [5.47, 9.728, 23.737], [7.936, 8.309, 22.394], [2.921, 9.852, 23.85], [0.673, 4.744, 14.634], [2.929, 10.382, 16.086], [0.123, 1.081, 21.776], [2.528, 2.951, 18.396], [10.444, 9.88, 23.893], [9.772, 1.305, 23.54], [1.314, 1.137, 18.091], [0.194, 8.194, 21.812], [6.593, 6.386, 20.314], [9.539, 4.643, 23.407], [1.39, 6.461, 20.026], [5.738, 9.814, 15.123], [9.318, 6.531, 20.227], [6.391, 2.994, 19.626], [0.251, 4.69, 21.783], [3.032, 6.51, 23.778], [7.96, 4.457, 22.223], [5.163, 1.295, 19.773], [0.536, 2.968, 23.686], [8.405, 6.335, 23.868], [6.692, 9.914, 22.167], [3.851, 1.283, 18.2], [3.823, 2.965, 20.087], [5.383, 4.793, 21.797], [2.681, 6.494, 18.21], [5.5, 1.253, 21.931], [5.191, 8.198, 19.578], [4.175, 8.192, 23.288], [1.865, 2.964, 22.161], [7.816, 10.112, 18.351], [2.688, 8.219, 21.874], [1.577, 9.915, 22.244], [8.866, 1.532, 18.571], [4.227, 1.005, 23.541], [0.042, 1.003, 19.594], [6.9, 8.206, 18.429], [9.597, 7.984, 23.445], [0.345, 6.395, 23.749], [5.384, 8.288, 21.645], [2.766, 4.757, 21.933], [8.826, 4.389, 18.768], [5.753, 1.696, 24.549], [5.175, 4.688, 19.738], [9.387, 9.691, 19.534], [8.623, 2.915, 24.249], [6.901, 6.284, 22.35], [0.02, 4.808, 19.705], [8.011, 0.825, 22.819], [2.936, 2.865, 16.369], [4.295, 4.892, 23.442], [7.893, 6.355, 18.738], [3.942, 8.196, 17.901], [1.358, 9.879, 20.072], [6.475, 5.094, 17.996], [3.452, 2.969, 23.611], [9.5, 7.014, 17.712], [4.072, 6.503, 19.756], [5.92, 3.068, 16.471], [5.524, 6.721, 23.724], [2.705, 1.101, 22.019], [1.659, 6.419, 22.18], [7.442, 3.07, 17.826], [4.111, 9.924, 19.743], [5.984, 4.248, 24.228], [3.832, 4.621, 18.152], [2.713, 9.898, 18.142], [6.402, 0.998, 17.985], [0.073, 8.056, 19.526], [6.813, 2.762, 23.309], [1.892, 1.542, 14.978], [2.004, 6.318, 14.398], [7.63, 1.264, 15.22], [10.458, 4.336, 12.647], [6.077, 3.187, 13.168], [7.725, 7.879, 14.51], [3.768, 4.087, 13.926], [0.622, 7.374, 14.885], [8.698, 5.752, 13.635], [7.553, 9.803, 14.835], [1.292, 4.71, 18.171], [0.978, 2.886, 20.059], [3.95, 2.218, 11.816], [9.616, 5.956, 15.645], [4.967, 1.149, 16.262], [3.858, 9.545, 13.764], [8.394, 9.623, 16.5], [1.432, 8.21, 18.049], [3.348, 7.48, 13.899], [10.308, 1.682, 15.154], [6.654, 10.201, 20.172], [4.422, 4.498, 16.004]]}, "structure_after_r2SCAN": {"cell_angstrom": [10.5, 10.5, 30.0], "elements": "Si Si O O Si O Si O Si Si O O O O O O Si O O Si O O Si O O O O O Si O O O O Si O O Si Si O O Si O Si Si O O Si Si O O O O O O Si O O O O O O O Si O O Si O Si Si O O Si O O O O O O Hf O Hf O O O Hf O O O O O O O Hf O O Hf O O O Hf O Hf Hf Hf Hf O Hf O Hf Hf O Hf O O O O O Hf O O Hf Hf O O Hf Hf O O O O O O O O O Hf Hf O O O Hf O Hf Hf Dy Ta O Dy O O O O O Ta O O O Dy Dy Dy O O O O O Dy", "tags": "0101000011100001110111100100111111100110000111000101011000111001111011102221111221112111112212221111212212212112212121122121211112111222112111121111111111111111111111", "positions_angstrom": [[4.026, 0.804, 6.421], [7.516, 2.984, 12.365], [7.85, 9.579, 5.575], [8.064, 6.217, 9.93], [6.425, 9.243, 6.332], [7.815, 1.216, 8.788], [9.622, 6.257, 6.25], [5.628, 2.714, 9.068], [5.214, 7.479, 11.5], [2.713, 2.714, 10.994], [1.597, 5.675, 12.242], [0.784, 2.546, 5.73], [5.471, 4.987, 5.781], [0.204, 5.222, 5.549], [9.85, 6.064, 7.868], [5.853, 7.652, 9.978], [7.106, 2.38, 9.541], [1.864, 9.939, 9.826], [6.724, 6.075, 7.842], [6.53, 6.341, 9.397], [10.188, 4.58, 10.041], [3.311, 4.07, 10.272], [8.56, 4.722, 10.081], [9.876, 7.841, 5.903], [8.093, 5.905, 5.74], [5.006, 8.89, 12.166], [2.8, 4.302, 5.669], [1.184, 4.244, 7.742], [7.817, 6.859, 13.097], [7.234, 2.015, 11.117], [1.556, 6.193, 9.575], [2.223, 1.922, 9.667], [8.655, 3.384, 15.96], [4.658, 4.024, 9.363], [5.713, 5.066, 9.996], [3.598, 0.368, 7.954], [8.024, 10.09, 8.698], [2.196, 6.637, 11.047], [6.358, 6.578, 12.344], [4.524, 2.376, 6.265], [1.084, 0.961, 6.033], [5.212, 10.276, 5.948], [9.383, 9.387, 6.144], [8.798, 9.302, 11.666], [8.234, 4.261, 11.599], [2.725, 5.844, 16.031], [1.238, 4.073, 6.13], [2.177, 0.593, 8.743], [4.113, 4.438, 7.922], [4.226, 1.412, 13.968], [6.049, 7.687, 5.934], [3.804, 6.69, 11.142], [2.629, 0.649, 5.552], [8.12, 9.522, 10.198], [8.922, 2.137, 14.93], [6.734, 9.429, 7.934], [9.28, 9.691, 7.75], [1.032, 0.646, 7.621], [7.986, 3.661, 9.06], [1.572, 2.758, 12.168], [1.586, 8.059, 11.464], [10.432, 10.447, 5.451], [4.257, 4.004, 6.364], [8.775, 2.671, 13.335], [8.774, 7.718, 12.064], [1.366, 9.648, 11.362], [10.279, 9.918, 11.5], [0.467, 5.274, 8.762], [4.576, 2.764, 13.138], [8.061, 10.036, 12.912], [2.126, 10.407, 12.571], [6.55, 6.152, 6.247], [5.168, 9.491, 23.501], [7.634, 8.072, 22.159], [2.618, 9.615, 23.614], [0.787, 4.324, 14.465], [2.758, 10.281, 15.788], [-0.171, 0.903, 21.542], [2.264, 2.729, 18.136], [10.141, 9.643, 23.657], [9.47, 1.068, 23.304], [1.072, 0.907, 17.9], [-0.108, 7.93, 21.581], [6.312, 6.133, 20.072], [9.237, 4.406, 23.172], [1.098, 6.204, 19.763], [5.613, 9.751, 15.047], [9.0, 6.31, 20.015], [6.11, 2.81, 19.351], [-0.062, 4.46, 21.533], [2.73, 6.272, 23.542], [7.658, 4.22, 21.988], [4.878, 1.093, 19.551], [0.234, 2.731, 23.451], [8.103, 6.098, 23.632], [6.39, 9.676, 21.931], [3.576, 1.105, 17.99], [3.539, 2.738, 19.875], [5.093, 4.553, 21.569], [2.434, 6.34, 18.014], [5.198, 1.016, 21.696], [4.903, 8.031, 19.334], [3.873, 7.954, 23.053], [1.563, 2.727, 21.925], [7.542, 9.895, 18.156], [2.386, 7.982, 21.638], [1.274, 9.678, 22.008], [8.601, 1.314, 18.38], [3.925, 0.768, 23.305], [-0.208, 0.777, 19.381], [6.623, 8.001, 18.191], [9.295, 7.747, 23.209], [0.043, 6.158, 23.513], [5.077, 8.056, 21.406], [2.463, 4.52, 21.698], [8.506, 4.208, 18.505], [5.451, 1.458, 24.313], [4.889, 4.484, 19.523], [9.105, 9.472, 19.32], [8.32, 2.678, 24.013], [6.599, 6.046, 22.115], [-0.283, 4.607, 19.435], [7.709, 0.588, 22.584], [2.9, 2.704, 16.145], [3.992, 4.655, 23.207], [7.575, 6.161, 18.496], [3.687, 7.988, 17.637], [1.036, 9.652, 19.891], [6.107, 4.955, 17.709], [3.149, 2.732, 23.376], [9.31, 6.752, 17.573], [3.793, 6.332, 19.547], [5.87, 2.83, 16.19], [5.222, 6.484, 23.489], [2.403, 0.864, 21.784], [1.356, 6.182, 21.944], [7.248, 2.79, 17.612], [3.806, 9.729, 19.463], [5.681, 4.011, 23.993], [3.5, 4.42, 18.014], [2.437, 9.722, 17.81], [6.141, 0.784, 17.791], [-0.22, 7.834, 19.3], [6.51, 2.525, 23.074], [1.865, 1.871, 14.304], [1.989, 6.076, 14.273], [7.707, 1.108, 15.101], [10.44, 4.248, 12.509], [6.153, 3.217, 13.149], [7.477, 7.777, 14.389], [3.784, 3.986, 13.856], [0.523, 6.957, 14.812], [8.701, 5.624, 13.702], [7.427, 9.666, 14.73], [0.888, 4.508, 17.779], [0.707, 2.709, 19.786], [4.152, 2.25, 11.647], [9.736, 5.379, 15.781], [4.696, 1.018, 16.1], [3.727, 9.399, 13.768], [8.276, 9.419, 16.38], [1.177, 8.03, 17.838], [3.236, 7.327, 13.837], [10.397, 1.561, 14.973], [6.335, 9.941, 19.943], [4.465, 4.409, 15.995]]}, "notes_on_the_results": {"known_limit": "Where our DFT code holds a lanthanide's 4f shell in the core, it uses pslibrary's PAW files with an added f projector. That projector was set by agreement with VASP, so a repeat in VASP isn't wholly independent. "}, "run_times": ["melt and quench of 2 cells with the learned potential PET-MAD, 64 runs (166 atoms): 2,088 to 6,981 s each on 4 vCPUs (AMD EPYC, Intel Xeon).", "r²SCAN relaxation in our DFT code, 127 runs (166 atoms): 126 to 1,321 s each on 16 vCPUs (AMD EPYC, Intel Xeon).", "HSE06 single point in our DFT code, 4 runs (166 atoms): 553 to 970 s each on 16 vCPUs (AMD EPYC, Intel Xeon)."]}